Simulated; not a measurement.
{"formula": "Li3NiOF3", "space_group": "P4/mmm", "property": "relaxed structure and formation energy", "method": {"name": "r²SCAN+U (U = 2.4 eV on Ni)", "program": "dft", "known_error": "On oxides and halides with a U in our tests, it missed measured formation enthalpies by 0.03 eV per atom and volumes by 1% on average. Its competing phases and elements may have used any of our builds. Put on one zero, their energies agreed within 0.13 meV per atom in nine of ten, but about one magnetic run in fifty ended in another state."}, "notes": ["A learned potential took the relaxation's first steps, and DFT finished it. No distortion of lower symmetry was looked for, except any that an order of spins or orbitals brings, so the crystal may be unstable against one.", "The hull is built from a list of measured and predicted phases of these elements, in the same method. Most of those were relaxed by a learned potential and then loosely by DFT, which in a few left the potential's cell as it was.", "The energies of the metals with a U, and of O₂, F₂ and Cl₂, each have a shift that is fitted to measured formation enthalpies.", "In our tests on fluorides of Cr and Co, the method favoured the metal's higher valence by about 0.2 eV per metal atom, which bears on the energy above the hull.", "A label such as Li1 counts that element's sites, in the structure's order.", "The formation energy is relative to bcc Li, Ni's fitted energy, O₂'s fitted energy and F₂'s fitted energy.", "The relaxed crystal is itself among the listed phases, one from the Materials Project.", "Its gap is called direct or indirect in the zone of the magnetic cell, which is twice as large as the crystal's primitive cell and folds its bands.", "In our tests on five chlorides and bromides, the gap in r²SCAN with a U was up to 1.5 eV too narrow. We have tested no fluoride, whose gap may be several eV too narrow.", "r²SCAN+U can choose the wrong magnetic order, or give one to a crystal that really has none."], "caution": "Some of these results are doubtful; see the notes after them.", "values": {"formation_energy_eV_per_atom": -2.64, "energy_above_hull_meV_per_atom": 55, "band_gap_eV": 3.44, "gap_is_direct": false, "least_direct_gap_eV": 3.51, "density_g_per_cm3": 3.76, "volume_Å3_per_atom": 8.43, "magnetic_order": "antiferromagnetic", "kind_of_order_is_decided_in_this_method": true, "net_moment_μB_per_formula_unit": 0.0, "dimensions_of_bonding": 3, "is_polar": false, "nearest_neighbours_Å": {"Li–F": 1.96, "Ni–O": 2.03}, "neighbours": {"Li1": "6 F (2 at 1.96 and 4 at 2.03 Å) [LiF₆ octahedron]", "Li2": "5 F at 2.03 Å and 1 O at 2.06 Å [LiF₅O octahedron]", "Ni": "4 O at 2.03 Å and 2 F at 2.13 Å [NiO₄F₂ octahedron]", "O": "4 Ni at 2.03 Å and 2 Li at 2.06 Å", "F1": "6 Li at 2.03 Å", "F2": "5 Li (1 at 1.96 and 4 at 2.03 Å) and 1 Ni at 2.13 Å"}, "shortest_distances_of_other_pairs_Å": {"Li–Li": 2.87, "Ni–Ni": 2.87, "Li–Ni": 2.89}, "lowest_mixture_of_other_formulas": [{"formula": "LiF", "space_group": "Fm-3m", "share_of_atoms": 0.75, "formation_energy_eV_per_atom": -3.182, "structure_is_from": "the Materials Project"}, {"formula": "NiO", "space_group": "Fm-3m", "share_of_atoms": 0.25, "formation_energy_eV_per_atom": -1.234, "structure_is_from": "the Materials Project"}], "energy_above_that_mixture_meV_per_atom": 55}, "structure": {"cell": {"a": 2.872, "c": 8.172}, "sites": [["Li", "1a", 0, 0, 0], ["Li", "2h", 0.5, 0.5, 0.2479], ["Ni", "1b", 0, 0, 0.5], ["O", "1d", 0.5, 0.5, 0.5], ["F", "1c", 0.5, 0.5, 0], ["F", "2g", 0, 0, 0.2397]], "relaxed_in": "r²SCAN+U (U = 2.4 eV on Ni)", "before_relaxation": {"source": "a calculated one from the Materials Project", "space_group": "P4/mmm", "cell": {"a": 2.909, "c": 8.318}, "sites": [["Li", "1a", 0, 0, 0], ["Li", "2h", 0.5, 0.5, 0.2486], ["Ni", "1b", 0, 0, 0.5], ["O", "1d", 0.5, 0.5, 0.5], ["F", "1c", 0.5, 0.5, 0], ["F", "2g", 0, 0, 0.2402]]}}, "notes_on_the_results": {"notes": ["Through its 6 F, Li1 shares edges with 12 Li, and corners with 4 Li (Li–F–Li 180°) and 2 Ni. Through its 1 O and 5 F, Li2 shares edges with 8 Li and 4 Ni, and corners with 6 Li (Li–F/O–Li 176 to 180°). Through its 4 O and 2 F, Ni shares edges with 8 Li and 4 Ni, and corners with 2 Li and 4 Ni (Ni–O–Ni 180°).", "Learned potentials relaxed some other structures of this formula and put them higher, and DFT didn't calculate them, so one may still be lower. The nearest is in space group C2/m, and is estimated to lie about 30 meV per atom higher.", "Occupations of the d shells' natural orbitals, out of 1 for each spin, with U = 2.4 eV on Ni: Ni, majority 1.00 × 4, 0.99 and minority 1.00 × 3, 0.19, 0.10."]}, "run_times": {"relaxation_and_ground_state": ["r²SCAN+U single point, 14 runs: from 4 s (8 atoms, 100 k-points, light settings) to 27 s (32 atoms, 32 k-points, spin-polarised, light settings) on 4 vCPUs (Intel Xeon), summing to 2.4 min.", "r²SCAN+U single point (16 atoms, 320 k-points, spin-polarised): 9 s on 16 vCPUs (Intel Xeon).", "r²SCAN+U relaxation (8 atoms, 128 k-points, spin-polarised, 6 steps): 10 s on 4 vCPUs (Intel Xeon).", "r²SCAN+U relaxation (16 atoms, 320 k-points, spin-polarised, 6 steps): 15 s on 16 vCPUs (Intel Xeon).", "r²SCAN+U single point with band energies, 3 runs (16 atoms, 320 k-points, spin-polarised): from 9 s (bands at 17 k-points) to 19 s (bands at 91 k-points) on 16 vCPUs (Intel Xeon), summing to 40 s.", "Together these used 27 vCPU-minutes."]}}